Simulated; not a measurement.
{"formula": "Ba2Pt4Ga3Sn", "space_group": "P-4m2", "property": "relaxed structure and formation energy", "method": {"name": "r²SCAN", "program": "our DFT code", "known_error": "On alloys and other crystals with few anions or none in our tests, it missed measured formation enthalpies by 0.05 eV per atom and volumes by 1.5% on average. Its competing phases and elements may have used any of our builds. Put on one zero, their energies agreed within 0.13 meV per atom in nine of ten, but about one magnetic run in fifty ended in another state."}, "notes": ["A learned potential took the relaxation's first steps, and DFT finished it. No distortion of lower symmetry was looked for, except any that an order of spins or orbitals brings, so the crystal may be unstable against one.", "The values with spin–orbit coupling rest on a further run, with no atom moved. All the others leave it out. In our tests on six compounds, our DFT code and VASP differed by 0.01 eV per atom on average in the coupling's effect on the formation energy.", "The hull is built from a list of measured and predicted phases of these elements, in the same method. Most of those were relaxed by a learned potential and then loosely by DFT, which in a few left the potential's cell as it was.", "In our tests the cohesive energies of 22 transition metals missed by 0.4 eV per atom on average, and a compound carries its elements' errors in proportion.", "The states at the Fermi level are averaged over about 0.1 eV.", "A label such as Pt1 counts that element's sites, in the structure's order.", "The formation energy is relative to bcc Ba, fcc Pt, α-Ga and grey Sn.", "Our list of phases has no other structure of this formula, so none was compared.", "r²SCAN puts grey tin, the reference for Sn, about 0.1 eV per atom too far below white tin, the metal (against the real difference in Mehl et al., arXiv:2010.07168). So a metal's formation energy can be about 0.1 eV too high for each Sn atom, as our fit to measured intermetallics also finds, with a wide scatter. That changes its energy above the hull only where elemental Sn is a competing phase."], "values": {"formation_energy_eV_per_atom": -0.86, "energy_above_hull_meV_per_atom": 48, "cohesive_energy_eV_per_atom": 4.72, "band_gap_eV": 0.0, "states_at_fermi_level_per_eV_per_atom": 0.51, "unenhanced_sommerfeld_coefficient_mJ_per_K2_per_mol_of_atoms": 1.2, "density_g_per_cm3": 10.54, "volume_Å3_per_atom": 21.78, "magnetic_order": "none", "formation_energy_with_spin_orbit_eV_per_atom": -0.83, "band_gap_with_spin_orbit_eV": 0.0, "states_at_fermi_level_with_spin_orbit_per_eV_per_atom": 0.53, "dimensions_of_bonding": 3, "is_polar": false, "nearest_neighbours_Å": {"Pt–Ga": 2.58, "Pt–Sn": 2.68, "Ba–Pt": 3.38}, "neighbours": {"Ba": "8 Pt (4 at 3.38 and 4 at 3.50 Å), 7 Ga (4 at 3.49, 2 at 3.54 and 1 at 3.68 Å) and 2 Sn at 3.54 Å", "Pt1 and Pt2": "4 Ga at 2.58 Å, 4 Pt at 3.24 Å and 4 Ba at 3.38 Å", "Pt3": "3 Ga (1 at 2.61 and 2 at 2.68 Å), 2 Sn at 2.68 Å and 4 Ba at 3.50 Å", "Ga1": "4 Pt at 2.68 Å, 4 Sn at 3.24 Å and 4 Ba at 3.54 Å [distorted cuboctahedron]", "Ga2": "5 Pt (4 at 2.58 and 1 at 2.61 Å) and 5 Ba (4 at 3.49 and 1 at 3.68 Å)", "Sn": "4 Pt at 2.68 Å, 4 Ga at 3.24 Å and 4 Ba at 3.54 Å"}, "lowest_mixture_of_other_formulas": [{"formula": "BaPt2Ga2", "space_group": "P2_1/c", "share_of_atoms": 0.75, "formation_energy_eV_per_atom": -0.92, "structure_is_from": "the Materials Project"}, {"formula": "BaPt2Sn2", "space_group": "P2_1/m", "share_of_atoms": 0.25, "formation_energy_eV_per_atom": -0.869, "structure_is_from": "OQMD"}], "energy_above_that_mixture_meV_per_atom": 48}, "structure": {"cell": {"a": 4.582, "c": 10.373}, "sites": [["Ba", "2g", 0, 0.5, 0.2397], ["Pt", "1a", 0, 0, 0], ["Pt", "1b", 0.5, 0.5, 0], ["Pt", "2g", 0, 0.5, 0.6337], ["Ga", "1c", 0.5, 0.5, 0.5], ["Ga", "2g", 0, 0.5, 0.8851], ["Sn", "1d", 0, 0, 0.5]], "relaxed_in": "r²SCAN", "before_relaxation": {"source": "a calculated one from the Alexandria database", "space_group": "P-4m2", "cell": {"a": 4.638, "c": 10.405}, "sites": [["Ba", "2g", 0, 0.5, 0.2397], ["Pt", "1a", 0, 0, 0], ["Pt", "1b", 0.5, 0.5, 0], ["Pt", "2g", 0, 0.5, 0.6324], ["Ga", "1c", 0.5, 0.5, 0.5], ["Ga", "2g", 0, 0.5, 0.8841], ["Sn", "1d", 0, 0, 0.5]]}}, "notes_on_the_results": {"notes": ["No lower state came from starting with parallel or opposed spins."]}, "run_times": {"relaxation_and_ground_state": ["The learned potential PET-MAD, first guess at the structure, which DFT may not use (10 atoms): 13 s on 4 vCPUs (AMD EPYC).", "Our DFT code, r²SCAN single point, 11 runs: from 18 s (10 atoms, 144 k-points, light settings) to 42 s (20 atoms, 72 k-points, spin-polarised, light settings) on 4 vCPUs (AMD EPYC), summing to 5.3 min.", "Our DFT code, r²SCAN single point (20 atoms, 72 k-points, spin-polarised, light settings): 22 s on 16 vCPUs (AMD EPYC).", "Our DFT code, r²SCAN relaxation, 2 runs (10 atoms): 14 s (192 k-points, 5 steps) and 14 s (384 k-points, 3 steps) on 16 vCPUs (AMD EPYC).", "Our DFT code, r²SCAN single point with band energies (10 atoms, 196 k-points, bands at 121 k-points): 24 s on 16 vCPUs (AMD EPYC).", "Our DFT code, r²SCAN single point with density of states (10 atoms, 147 k-points, 1,176-point k-mesh for the density of states): 23 s on 16 vCPUs (AMD EPYC).", "Our DFT code, r²SCAN+SOC single point with density of states (10 atoms, 147 k-points, 1,176-point k-mesh for the density of states): 58 s on 16 vCPUs (AMD EPYC).", "Together these used 63 vCPU-minutes."]}}